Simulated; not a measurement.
{"formula": "CaFe5As3", "space_group": "P2_1/m", "property": "relaxed structure and formation energy", "method": {"name": "r²SCAN", "program": "dft", "known_error": "On magnetic metals in our tests, it missed measured formation enthalpies by 0.08 eV per atom and volumes by 2% on average. Its competing phases and elements may have used any of our builds. Put on one zero, their energies agreed within 0.13 meV per atom in nine of ten, but about one magnetic run in fifty ended in another state."}, "notes": ["A learned potential took the relaxation's first steps, and DFT finished it. No distortion of lower symmetry was looked for, except any that an order of spins or orbitals brings, so the crystal may be unstable against one.", "The hull is built from a list of measured and predicted phases of these elements, in the same method. Most of those were relaxed by a learned potential and then loosely by DFT, which in a few left the potential's cell as it was.", "In our tests the cohesive energies of 22 transition metals missed by 0.4 eV per atom on average, and a compound carries its elements' errors in proportion.", "The states at the Fermi level are averaged over about 0.1 eV.", "A label such as Fe1 counts that element's sites, in the structure's order.", "Our list of phases has no other structure of this formula, so none was compared.", "r²SCAN puts the magnetic metals Cr, Fe and Co too low in energy beside many of their compounds, so one that has been made can seem unstable, most of all where that element is among its competing phases. In our tests, the formation energies of CoSb, Co₂P, Zr₂Co, HfCo₂, FeGe, FeSi and Cr₃Si lay about 0.1 to 0.2 eV per atom above measured ones, but those of Pt's alloys with Cr or Fe (CrPt₃, FePt, FePt₃ and Fe₃Pt) lay about as far below.", "r²SCAN can give a metal moments that are too large, or that the real one lacks, and can choose the wrong order."], "values": {"formation_energy_eV_per_atom": -0.315, "energy_above_hull_meV_per_atom": 41, "cohesive_energy_eV_per_atom": 4.1, "band_gap_eV": 0.0, "states_at_fermi_level_per_eV_per_atom": 0.4, "unenhanced_sommerfeld_coefficient_mJ_per_K2_per_mol_of_atoms": 0.93, "density_g_per_cm3": 6.62, "volume_Å3_per_atom": 15.15, "magnetic_order": "ferrimagnetic", "kind_of_order_is_decided_in_this_method": true, "net_moment_μB_per_formula_unit": 3.62, "dimensions_of_bonding": 3, "is_polar": false, "nearest_neighbours_Å": {"Fe–As": 2.4, "Ca–As": 2.9}, "neighbours": {"Ca": "6 As (4 at 2.90 and 2 at 2.91 Å) [CaAs₆ trigonal prism]", "Fe1 and Fe3": "4 As at 2.45 to 2.53 Å and 5 Fe at 2.54 to 2.94 Å [FeAs₄ tetrahedron, angles 98 to 120°]", "Fe2": "4 As (1 at 2.40, 1 at 2.42 and 2 at 2.48 Å) and 5 Fe (2 at 2.57, 2 at 2.62 and 1 at 3.00 Å) [FeAs₄ tetrahedron, angles 90 to 118°]", "Fe4": "5 As (1 at 2.57, 2 at 2.66 and 2 at 2.67 Å) and 8 Fe at 2.74 to 3.15 Å", "Fe5": "4 As (3 at 2.50 and 1 at 2.51 Å) and 5 Fe (2 at 2.62, 2 at 2.64 and 1 at 3.08 Å) [FeAs₄ tetrahedron, angles 97 to 116°]", "As1 and As2": "7 Fe at 2.40 to 2.67 Å and 2 Ca at 2.90 to 2.91 Å", "As3": "7 Fe at 2.47 to 2.57 Å and 2 Ca at 2.90 Å"}, "shortest_distances_of_other_pairs_Å": {"Ca–Fe": 3.27, "Ca–Ca": 3.76}, "lowest_mixture_of_other_formulas": [{"formula": "CaFeAs2", "space_group": "P2_1/m", "share_of_atoms": 0.444, "formation_energy_eV_per_atom": -0.736, "structure_is_from": "our own calculations"}, {"formula": "Fe14As", "space_group": "P-1", "share_of_atoms": 0.385, "formation_energy_eV_per_atom": -0.029, "structure_is_from": "our own calculations"}, {"formula": "FeAs", "space_group": "Pnma", "share_of_atoms": 0.171, "formation_energy_eV_per_atom": -0.105, "structure_is_from": "the Materials Project"}], "energy_above_that_mixture_meV_per_atom": 41}, "measured": ["Measured at an unlisted temperature: a = 7.273 Å, b = 3.815 Å, c = 9.758 Å and β = 100.70° (Stürzer et al., Inorganic Chemistry, 2014; COD 4338678). The relaxed volume is 2.5% larger. In the measured cell, the relaxed fractional coordinates put every atom within 0.28 Å of its measured place. One Fe atom's 7 nearest Fe in the measured crystal lie at a mean of 2.71 Å, and in the relaxed one the same atoms lie at a mean of 2.81 Å. One As atom's 2 nearest Ca in the measured crystal lie at a mean of 2.97 Å, and in the relaxed one the same atoms lie at a mean of 2.90 Å. Either the calculation or the measurement may be at fault, since published coordinates are often much less sure than the cell.", "Measured: volume 14.78 Å³/atom (293 K, diffraction)."], "structure": {"cell": {"a": 7.256, "b": 3.757, "c": 10.166, "beta": 100.2}, "sites": [["Ca", "2e", 0.1909, 0.25, 0.2745], ["Fe", "2e", 0.1015, 0.25, 0.5979], ["Fe", "2e", 0.3805, 0.25, 0.0063], ["Fe", "2e", 0.4499, 0.25, 0.5912], ["Fe", "2e", 0.6876, 0.25, 0.2468], ["Fe", "2e", 0.8709, 0.25, 0.9958], ["As", "2e", 0.1007, 0.25, 0.8397], ["As", "2e", 0.568, 0.25, 0.832], ["As", "2e", 0.7542, 0.25, 0.5041]], "relaxed_in": "r²SCAN", "before_relaxation": {"source": "a measured one from the Crystallography Open Database", "space_group": "P2_1/m", "cell": {"a": 7.273, "b": 3.815, "c": 9.758, "beta": 100.7}, "sites": [["Ca", "2e", 0.1937, 0.25, 0.2825], ["Fe", "2e", 0.0825, 0.25, 0.5892], ["Fe", "2e", 0.3811, 0.25, 0.0084], ["Fe", "2e", 0.4618, 0.25, 0.5855], ["Fe", "2e", 0.682, 0.25, 0.2178], ["Fe", "2e", 0.8709, 0.25, 0.9959], ["As", "2e", 0.0977, 0.25, 0.8398], ["As", "2e", 0.5698, 0.25, 0.8324], ["As", "2e", 0.7473, 0.25, 0.4795]]}}, "notes_on_the_results": {"notes": ["Through its 6 As, Ca shares faces with 2 Ca, edges with 12 Fe, and corners with 18 Fe. Through their 4 As, Fe1, Fe3 and Fe5 each share edges with 3 Ca and 5 Fe, and corners with 2 Ca and 14 Fe (Fe–As–Fe 93 to 141°). Through its 4 As, Fe2 shares edges with 1 Ca and 7 Fe, and corners with 6 Ca and 10 Fe (Fe–As–Fe 93 to 139°). Through its 5 As, Fe4 shares edges with 2 Ca and 10 Fe, and corners with 6 Ca and 10 Fe (Fe–As–Fe 110 to 140°).", "The formation energy is relative to fcc Ca, ferromagnetic bcc Fe and black As (not its usual form)."]}, "run_times": {"relaxation_and_ground_state": ["r²SCAN single point (18 atoms, 36 k-points, spin-polarised): 28 s on 4 vCPUs (AMD EPYC).", "r²SCAN single point, 67 runs: from 10 s (18 atoms, 168 k-points, light settings) to 71 s (18 atoms, 168 k-points, spin-polarised, light settings) on 16 vCPUs (AMD EPYC), summing to 30 min.", "r²SCAN relaxation, 10 runs (spin-polarised): from 21 s (18 atoms, 140 k-points, 3 steps) to 2.0 min (36 atoms, 72 k-points, 11 steps) on 16 vCPUs (AMD EPYC), summing to 12 min.", "r²SCAN single point with band energies (18 atoms, 336 k-points, bands at 252 k-points, spin-polarised): 63 s on 16 vCPUs (AMD EPYC).", "Together these used 12 vCPU-hours."]}}